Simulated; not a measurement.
{"formula": "Cd3In2Cl8", "space_group": "C2/m", "property": "Bader charges", "method": {"name": "r²SCAN+rVV10, with Bader's analysis of the density", "program": "our DFT code", "known_error": "In our tests on over 100 crystals, our DFT code's and VASP's mean charges of an element differed by 0.01 e in the median, and by about 0.3 e at most, in perchlorates, where our DFT code's match a calculation with all the electrons."}, "notes": ["A Bader charge is not an oxidation state: in a salt it's usually smaller, and in an alloy it also counts how the atoms share the space.", "Our own script averages the atoms' charges, and gives any maximum of the density on a bond between two like atoms of a non-metal or metalloid to those atoms.", "The remaining notes are on the crystal's structure and ground state.", "The gap of a halide in r²SCAN+rVV10 is typically 25 to 35% too narrow, by our tests."], "values": {"mean_charges_e": {"Cd": 1.22, "In": 0.83, "Cl": -0.66}, "mean_basin_volumes_Å3": {"Cd": 15.9, "In": 32.4, "Cl": 31.1}}, "structure": {"cell": {"a": 15.332, "b": 7.699, "c": 6.709, "beta": 107.53}, "sites": [["Cd", "2a", 0, 0, 0], ["Cd", "4h", 0, 0.2578, 0.5], ["In", "4i", 0.2735, 0, 0.8383], ["Cl", "4i", 0.0995, 0, 0.4016], ["Cl", "4i", 0.3907, 0, 0.5536], ["Cl", "8j", 0.0981, 0.2384, 0.8935]], "relaxed_in": "r²SCAN+rVV10", "starting_structure": "a calculated one from the Alexandria database"}, "ground_state": {"method": "r²SCAN+rVV10", "program": "our DFT code", "energy_above_hull_meV_per_atom": 39, "magnetic_order": "none"}, "notes_on_the_results": {"notes": ["The basins leave out 4% of the cell, where the density is under 0.001 electrons per bohr³."]}, "run_times": {"this_property": ["Our DFT code, r²SCAN+rVV10 single point with Bader charges (13 atoms, 120 k-points): 26 s on 16 vCPUs (Intel Xeon)."]}}